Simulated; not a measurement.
{"title": "HBr breaking the last Ge–Ge back bond of (*Ge)GeBr₃, on Ge(100)-(2×1), with one Br on each dimer atom (after 2 Br₂)", "sort": "cleavage of the last back bond", "process": "chemical etching, by neutral molecules or atoms in a vacuum, with no ions, light or solvent", "equation": "(*Ge)GeBr₃ + HBr(g) → *GeH + GeBr₄(g)", "notation": "A star marks an atom that is bound to the rest of the solid, a dot a dangling bond, and (g) one molecule or atom in the gas.", "surface": "Ge(100)-(2×1), with one Br on each dimer atom. It was made from the H-ended face, with Br in place of each H. The surface had already been through (*Ge)₂(*GeBr)GeBr + Br₂(g) → (*Ge)₂GeBr₂ + *GeBr₂. Then came (*Ge)₂GeBr₂ + Br₂(g) → (*Ge)GeBr₃ + *GeBr. Each earlier step gave the lowest such product that a search found, whatever its barrier. Br82 also leans on Ge49, at 2.8 Å, which the site's formula leaves out.", "molecules": ["HBr, hydrogen bromide"], "series": [{"series": "A molecule breaks one of a surface atom's bonds (the proton's relay: none; the surface: Ge(100)-(2×1), with one Br on each dimer atom; the site: 1; the bond: to *Ge (a back bond); the atom's end groups: Br₃; the atom's bonds to the solid: 1; the earlier steps: 2 × Br₂)", "what_changes": "the etchant", "here": "HBr"}, {"series": "A molecule breaks one of a surface atom's bonds (the etchant: HBr; the proton's relay: none; the atom's end groups: Br₃; the atom's bonds to the solid: 1; the earlier steps: 2 × Br₂; the kind of bond: one to the solid)", "what_changes": "the surface and its site", "here": "Ge(100)-(2×1), with one Br on each dimer atom; site 1; (*Ge)GeBr₃; bond to *Ge (a back bond)"}, {"series": "A molecule breaks one of a surface atom's bonds (the etchant: HBr; the proton's relay: none; the surface: Ge(100)-(2×1), with one Br on each dimer atom; the site: 1; the atom's end groups at first: Br; the kind of bond: one to the solid; the earlier steps' gas: Br₂)", "what_changes": "the number of earlier steps on that atom, and where an atom has unlike bonds the one that breaks", "here": "2, (*Ge)GeBr₃, bond to *Ge (a back bond)"}, {"series": "A molecule breaks one of a surface atom's bonds (the etchant: HX; the proton's relay: none; the surface: Ge(100)-(2×1), with one X on each dimer atom; the site: 1; the bond: to *Ge (a back bond); the atom's end groups: X₃; the atom's bonds to the solid: 1; the earlier steps: 2 × X₂)", "what_changes": "the halogen X", "here": "Br"}], "method": {"slab": "The slab was cut from the bulk crystal, with 7 atomic layers and an H-capped back. The lowest 2 layers and their H are held. For this record DFT relaxed all but the 32 held atoms of the slab's 84 (Ge₅₆H₁₆Br₁₂), in a periodic cell of 11.31 by 11.31 Å at 90° (1.28 nm²) that is 30 Å high. The cell's sides and the held atoms' places were set beforehand, with our DFT code, another plane-wave PAW code.", "dft": "Plane-wave PAW DFT in VASP 6.6.1, with a cutoff of 500 eV, a 2×2 mesh of k-points shifted from Γ by 0.5 and 0.5 of a step, Gaussian smearing of 0.01 eV and a dipole correction. Each gas is one molecule in a box, at the same cutoff. The PAW datasets are VASP's Br_GW, Ge_GW, Ge_d and H_GW, whose projectors are applied in real space on slabs. Of an element's two, the one with the d shell as valence is for its atoms in the bonds that the search named, those that leave, those bound to N, O or F before the step, and a gas's. Structures were converged on r²SCAN+rVV10's own forces, to 0.045 eV/Å unless a doubt says otherwise, by our optimiser, in which a learned potential only chooses the next point. Each energy is then a single point from a fresh start, with its total moment held at a whole number. Where a closed shell on a slab had orbitals that polarise easily, or a narrow gap, a start with opposed moments was tried too, and a triplet if that won, if the gap was narrow or, in r²SCAN+rVV10, if one atom had filled and empty levels close together. A molecule with a small gap was tried at other total moments. Other methods began from r²SCAN+rVV10's moments, and on a slab kept an open shell's total. The lowest state is given, and that search can miss a lower one. The values in HSE06-D3(BJ), rev-vdW-DF2 and RPBE are such single points on r²SCAN+rVV10's structures, and not those methods' own minima or saddles. RPBE has no dispersion term, so can put a state that dispersion binds, as it does a large adsorbed molecule, far too high. Short launches in RPBE start each run, seed its spins, and print the charges of r²SCAN+rVV10's orbitals, which they then hold still. Their energies and forces, of which VASP can warn, aren't used. HSE06's exact exchange is on VASP's coarser grid (PRECFOCK = Fast), which by an estimate puts about 1% of such cases off by 0.02 to 0.05 eV, or over 10% of a small value.", "search": "Paths were searched with the potential PET-MAD (PET-MAD-S 1.6, learned from r²SCAN without spin), with D3(BJ) added. From 1 choice of reacting atoms it relaxed 108 poses with the bonds half made, tried to climb from 14 of them to saddles, and drove the bonds from 26 other starts, and found 1 path. 2 of the lowest paths were then tried in DFT. The record gives one that runs downhill from the gas if there is one, and otherwise the lowest, preferring those without side reactions. Each saddle has a negative curvature in DFT, and was followed down on both sides. A lower path, or another reaction altogether, may exist. Any barrier between the gas and the path's start wasn't searched for in DFT. Beside those counts, a second search from 23 new starts, with another learned potential, offered DFT two further paths. The lowest product was also sought by a second search, from new starts.", "clusters": "A value “on a cluster” is the slab's in HSE06-D3(BJ), plus the named method's less HSE06-D3(BJ)'s on H17Br7Ge10, which is cut from each structure around the reacting atoms, with H on its 16 cut bonds. A gas is its own cluster. Those runs are PySCF's, all-electron and scalar-relativistic (X2C), with density fitting and no counterpoise correction. The functionals are in x2c-TZVPPall with added diffuse functions, and the VV10 and rVV10 terms are evaluated on densities that were converged without them. Whatever the cluster leaves out, such as most of a molecule's binding by dispersion, stays the hybrid's. As a test of the cut, the change from r²SCAN+rVV10 to HSE06-D3(BJ) in the reaction energy differs by 0.26 eV between cluster and slab, or 11% of that value. In six steps of deposition, ωB97M-V's values on a cluster lay a mean 0.07 eV (6%) from its values on the whole slab in our DFT code, mostly binding more, and 0.19 eV (25%) for one adsorption.", "zero_point_terms": "They are harmonic, from the vibrations of 12 atoms at and around the reacting bonds, with all the others held. DFT's are from central differences of 0.03 Å, which soften the turning of an X–H, so that a free H₂'s or HF's reads up to about 200i cm⁻¹. "}, "known_errors": ["Where 17 saddles from the same search were set against experiments, mostly for small molecules on silicon and metals, r²SCAN+rVV10's energy from the gas was off by 0.38 eV on average (70% of their mean size), and too low in 16. Against seven measured activation energies of eliminations from silanes, halodisilanes and germanes in the gas, r²SCAN+rVV10 with zero-point terms was off by 0.18 eV on average (8%), and missed our mark on the changes between like reactions (0.28 eV off, or about 100% of their mean size). On those molecules ωB97M-V (7%) and CCSD(T) (5%) met our marks. The highest step of one atom's removal didn't predict the measured activation energies of eight whole etches of Si and SiO₂, and missed our mark. Three of those, all by halogens or their atoms, had a stage for which no path to a stable product was found, and the other five were off by 0.8 eV on average (about 80%). These checks, and any counts of repeated searches, are from calculations in our DFT code, another code. The quickest 26 of 28 steps that were searched afresh in both codes had the same sort of outcome, though in one a search found only a part of the path. Their r²SCAN+rVV10 barriers and other energies differed by a mean 0.018 eV (under 2%), and by at most 0.05 eV but for two reaction energies (0.13 and 0.28 eV), whose searches probably found different products. The other 2 weren't compared.", "In a random 44 steps with a whole barrier, a harder search from another seed moved that by a mean 0.04 eV (3%), and lowered no highest saddle by over 0.05 eV, but in two it found only a barrier 0.3 or 0.5 eV (5 or 48%) higher. Of eight with a partial or stray path, it lowered one by 1.05 eV (75% of those barriers' mean). Of 11 with no barrier, it gave a saddle in one. ", "Energies are electronic ones, extrapolated to no smearing, with no zero-point, thermal or entropy terms and no spin–orbit coupling. They hold for this slab and coverage, and the slab's size wasn't varied for this case.", "A surface that earlier steps prepared may not be in its lowest form. ", "The earlier steps leave the group in a pit, where its neighbours' new atoms can press on it, and its leaving relieves that strain. "], "doubts": ["Some of these results are doubtful; see the notes after them."], "reacting_bonds": {"mechanism_searched": "The reacting Ge atom gains Br, and the Ge atom from which it parts gains H.", "site_and_mechanism": "directly", "bonds_to_form": ["Ge49–Br85", "Ge42–H86"], "bonds_to_break": ["Br85–H86", "Ge49–Ge42"]}, "outcome": "One saddle was found on the path. ", "values": [{"quantity": "barrier, for a later part of the step", "definition": "The energy of the saddle less that of the path's start.", "eV": {"r²SCAN+rVV10": 0.75, "HSE06-D3(BJ)": 0.85, "rev-vdW-DF2": 0.84, "RPBE": 1.51, "ωB97M-V on a cluster": 1.12}, "agreement": "The slab's 3 methods with dispersion span 0.10 eV, or 13% of r²SCAN+rVV10's value.", "zero_point_term_to_add_eV": {"r²SCAN+rVV10": -0.06}}, {"quantity": "saddle's energy from the gas, for a later part of the step", "definition": "The energy of the saddle less that of the reactants apart. It's negative where the saddle lies below the gas's level.", "eV": {"r²SCAN+rVV10": -0.4, "HSE06-D3(BJ)": -0.18, "rev-vdW-DF2": -0.3, "RPBE": -0.94, "ωB97M-V on a cluster": 0.07}, "agreement": "The slab's 3 methods with dispersion agree on the sign, and span 0.22 eV, or 55% of r²SCAN+rVV10's value. RPBE, without dispersion, has the same sign as r²SCAN+rVV10. ωB97M-V on a cluster has the opposite sign to r²SCAN+rVV10.", "zero_point_term_to_add_eV": {"r²SCAN+rVV10": -0.04}}, {"quantity": "reverse barrier, for a part of the step", "definition": "The energy of the saddle less that of the path's end.", "eV": {"r²SCAN+rVV10": 2.21, "HSE06-D3(BJ)": 2.19, "rev-vdW-DF2": 1.87, "RPBE": 2.87, "ωB97M-V on a cluster": 2.59}, "agreement": "The slab's 3 methods with dispersion span 0.34 eV, or 15% of r²SCAN+rVV10's value.", "zero_point_term_to_add_eV": {"r²SCAN+rVV10": -0.1}}, {"quantity": "reaction energy", "definition": "The energy of the products apart less that of the reactants apart. It's negative where the step releases energy. The surface after was relaxed from this path's end, and may not be in its lowest form.", "eV": {"r²SCAN+rVV10": -2.28, "HSE06-D3(BJ)": -1.93, "rev-vdW-DF2": -1.82, "RPBE": -3.93, "ωB97M-V on a cluster": -2.13}, "agreement": "The slab's 3 methods with dispersion agree on the sign, and span 0.46 eV, or 20% of r²SCAN+rVV10's value. RPBE, without dispersion, has the same sign as r²SCAN+rVV10.", "zero_point_term_to_add_eV": {"r²SCAN+rVV10": 0.05}}, {"quantity": "reaction energy before anything leaves", "definition": "The energy of the path's end less that of the reactants apart.", "eV": {"r²SCAN+rVV10": -2.61, "HSE06-D3(BJ)": -2.37, "rev-vdW-DF2": -2.17, "RPBE": -3.82, "ωB97M-V on a cluster": -2.52}, "agreement": "The slab's 3 methods with dispersion agree on the sign, and span 0.44 eV, or 17% of r²SCAN+rVV10's value. RPBE, without dispersion, has the same sign as r²SCAN+rVV10.", "zero_point_term_to_add_eV": {"r²SCAN+rVV10": 0.06}}, {"quantity": "desorption energy of what leaves", "definition": "The energy of the products apart less that of the path's end. It includes the surface's relaxation afterwards, and no barrier to it was searched for.", "eV": {"r²SCAN+rVV10": 0.33, "HSE06-D3(BJ)": 0.44, "rev-vdW-DF2": 0.35, "RPBE": -0.11, "ωB97M-V on a cluster": 0.39}, "agreement": "The slab's 3 methods with dispersion agree on the sign, and span 0.11 eV, or 33% of r²SCAN+rVV10's value. RPBE, without dispersion, has the opposite sign to r²SCAN+rVV10.", "zero_point_term_to_add_eV": {"r²SCAN+rVV10": -0.01}}], "rate_constants": {"about": "log₁₀ of rates in s⁻¹ over one saddle at one site, by harmonic transition-state theory. Each takes its method's energies, and r²SCAN+rVV10's quantum vibrations of the atoms that the zero-point terms cover, with those under 50 cm⁻¹ raised to that. The spread is that of the methods with dispersion. It isn't the whole error, since tunnelling, other paths, anharmonic motion and the other atoms' entropy are left out. None is given where a barrier is too low for the theory, or from a molecule that the method binds by under 3kT. They haven't been checked against measurements, and aren't rates of growth or etching.", "tables": [{"of": "From the gas over the saddle. It's for a free site and an ideal gas at 1 Torr, and holds while adsorbed molecules mostly desorb again. None is given where they would mostly fill the site. That saddle is only a later part's, and an earlier one may lie higher. ", "rates": [{"log10_per_second": {"r²SCAN+rVV10": null, "rev-vdW-DF2": null, "RPBE": null}}]}, {"of": "From the path's start over the saddle. The molecule can desorb instead, so this doesn't rank gases by how readily they react. That saddle is only a later part's, and an earlier one may lie higher. ", "rates": [{"celsius": 25, "log10_per_second": {"r²SCAN+rVV10": -0.5, "HSE06-D3(BJ)": -2.0, "rev-vdW-DF2": -1.9, "RPBE": -13.3, "ωB97M-V on a cluster": -6.7}, "spread_in_decades": 6.2}, {"celsius": 250, "log10_per_second": {"r²SCAN+rVV10": 4.4, "HSE06-D3(BJ)": 3.5, "rev-vdW-DF2": 3.6, "RPBE": -2.9, "ωB97M-V on a cluster": 0.9}, "spread_in_decades": 3.5}, {"log10_per_second": {"r²SCAN+rVV10": 7.1, "HSE06-D3(BJ)": 6.5, "rev-vdW-DF2": 6.6, "RPBE": 2.7, "ωB97M-V on a cluster": 4.9}, "spread_in_decades": 2.2}]}, {"of": "Backwards from the path's end over the saddle. The molecule can desorb instead, so this doesn't rank gases by how readily they react. That saddle is only a later part's, and an earlier one may lie higher. ", "rates": [{"celsius": 25, "log10_per_second": {"r²SCAN+rVV10": -23.0, "HSE06-D3(BJ)": -22.8, "rev-vdW-DF2": -17.2, "RPBE": null, "ωB97M-V on a cluster": -29.5}, "spread_in_decades": 12.3}, {"celsius": 250, "log10_per_second": {"r²SCAN+rVV10": -7.6, "HSE06-D3(BJ)": -7.4, "rev-vdW-DF2": -4.3, "RPBE": null, "ωB97M-V on a cluster": -11.3}, "spread_in_decades": 7.0}, {"log10_per_second": {"r²SCAN+rVV10": 0.7, "HSE06-D3(BJ)": 0.8, "rev-vdW-DF2": 2.7, "RPBE": null, "ωB97M-V on a cluster": -1.5}}]}]}, "notes": ["A separate search over sites and conformers found no product of this equation alone that lies more than 0.05 eV below this path's."], "states": {"about": "All of these are r²SCAN+rVV10's, unless a key names another method. An atom's number is its place in the cell, and a bonded neighbour is any atom within about 1.3 times the sum of the covalent radii, which at a saddle can be a mere contact. Energies count from the surface before the step, with any arriving gas far away. An imaginary wavenumber is from DFT's curvature along a direction that the optimiser's model gave, so its size is roughly a lower limit. Stiff vibrations are the harmonic ones above 1300 cm⁻¹, of the atoms around the reacting bonds alone. A slab's gap and edges are those of the whole thin slab at its k-points, surface states and underside included, so they aren't the material's own. Those points omit Γ, so they can overstate even the slab's gap, and serve only to compare states. Where a molecule has no bound empty level, its LUMO is a state of its box. The dipole is the whole cell's, and is positive where its positive end is on top. Bader's charges are left out where their basins were doubtful, and on a slab with covalent bonds between like atoms, where their signs can mislead. Hirshfeld's are on another scale, and are usually several times smaller. ", "in_order": [{"state": "the surface before the step", "is": "a minimum", "lengths_Å": {"Ge49–Ge42": 2.63}, "bonded_neighbours_Å": {"Ge42": "Ge50 2.49, Ge37 2.53, Ge34 2.57, Ge49 2.63", "Ge49": "Br81 2.35, Br73 2.35, Br83 2.36, Br82 2.84, Br84 2.89, Ge42 2.63"}, "hirshfeld_charges_e": {"Ge42": 0.03, "Ge49": 0.2}, "gap_eV": {"r²SCAN+rVV10": 1.09, "HSE06-D3(BJ)": 1.46}, "band_edges_from_the_vacuum_eV": {"r²SCAN+rVV10": {"highest_filled": -6.27, "lowest_empty": -5.18}, "HSE06-D3(BJ)": {"highest_filled": -6.5, "lowest_empty": -5.04}}, "dipole_e_Å": -1.04}, {"state": "the arriving gas", "is": "a molecule of HBr", "lengths_Å": {"Br85–H86": 1.42}, "stiff_vibrations_per_cm": [2650], "bonded_neighbours_Å": {"Br85": "H86 1.42", "H86": "Br85 1.42"}, "hirshfeld_charges_e": {"Br85": -0.09, "H86": 0.09}, "homo_lumo_gap_eV": {"r²SCAN+rVV10": 6.77, "HSE06-D3(BJ)": 7.31}}, {"state": "the path's start", "is": "a minimum", "energy_eV": -1.16, "lengths_Å": {"Ge49–Br85": 4.39, "Ge42–H86": 5.65, "Br85–H86": 1.43, "Ge49–Ge42": 5.98}, "stiff_vibrations_per_cm": [2497], "bonded_neighbours_Å": {"Ge42": "Ge50 2.42, Ge34 2.51, Ge37 2.53", "Ge49": "Br83 2.27, Br81 2.27, Br73 2.28, Br74 2.33", "Br85": "H86 1.43", "H86": "Br85 1.43"}, "hirshfeld_charges_e": {"Ge42": -0.02, "Ge49": 0.31, "Br85": -0.1, "H86": 0.04}, "gap_eV": {"r²SCAN+rVV10": 0.97, "HSE06-D3(BJ)": 1.32}, "dipole_e_Å": -0.71, "other_bonds_since_the_reactants": "Ge49–Br74 formed, and Ge49–Br82, Ge49–Br84 and Ge50–Br74 parted"}, {"state": "the saddle", "is": "a saddle", "energy_eV": -0.4, "lengths_Å": {"Ge49–Br85": 2.84, "Ge42–H86": 1.82, "Br85–H86": 1.69, "Ge49–Ge42": 5.48}, "angles_deg": {"H86–Br85–Ge49": 122, "Ge42–Ge49–Br85": 33, "Br85–H86–Ge42": 165, "Ge49–Ge42–H86": 29}, "imaginary_wavenumber_per_cm": 215, "bonded_neighbours_Å": {"Ge42": "H86 1.82, Ge50 2.45, Ge34 2.49, Ge37 2.51", "Ge49": "Br83 2.29, Br73 2.30, Br81 2.33, Br74 2.53, Br85 2.84", "Br85": "H86 1.69, Ge49 2.84", "H86": "Br85 1.69, Ge42 1.82"}, "hirshfeld_charges_e": {"Ge42": 0.0, "Ge49": 0.3, "Br85": -0.09, "H86": -0.02}, "gap_eV": {"r²SCAN+rVV10": 0.89, "HSE06-D3(BJ)": 1.29}, "dipole_e_Å": -0.86, "other_bonds_since_the_reactants": "Ge49–Br74 formed, and Ge49–Br82 and Ge49–Br84 parted"}, {"state": "the path's end", "is": "a minimum", "energy_eV": -2.61, "lengths_Å": {"Ge49–Br85": 2.28, "Ge42–H86": 1.52, "Br85–H86": 4.81, "Ge49–Ge42": 7.53}, "stiff_vibrations_per_cm": [2174], "bonded_neighbours_Å": {"Ge42": "H86 1.52, Ge37 2.41, Ge50 2.42, Ge34 2.44", "Ge49": "Br81 2.28, Br73 2.28, Br83 2.28, Br85 2.28", "Br85": "Ge49 2.28", "H86": "Ge42 1.52"}, "hirshfeld_charges_e": {"Ge42": 0.03, "Ge49": 0.31, "Br85": -0.07, "H86": -0.07}, "gap_eV": {"r²SCAN+rVV10": 1.39, "HSE06-D3(BJ)": 1.76}, "dipole_e_Å": -0.88, "other_bonds_since_the_reactants": "Ge49–Br82 and Ge49–Br84 parted"}, {"state": "the surface after the step", "is": "a minimum", "lengths_Å": {"Ge42–H86": 1.52}, "stiff_vibrations_per_cm": [2171], "bonded_neighbours_Å": {"Ge42": "H86 1.52, Ge37 2.41, Ge50 2.42, Ge34 2.44", "H86": "Ge42 1.52"}, "hirshfeld_charges_e": {"Ge42": 0.03, "H86": -0.07}, "gap_eV": {"r²SCAN+rVV10": 1.4, "HSE06-D3(BJ)": 1.77}, "band_edges_from_the_vacuum_eV": {"r²SCAN+rVV10": {"highest_filled": -6.1, "lowest_empty": -4.71}, "HSE06-D3(BJ)": {"highest_filled": -6.36, "lowest_empty": -4.59}}, "dipole_e_Å": -0.91}, {"state": "the leaving gas", "is": "a molecule of GeBr₄", "lengths_Å": {"Ge49–Br85": 2.28}, "bonded_neighbours_Å": {"Ge49": "Br73 2.28, Br85 2.28, Br83 2.28, Br81 2.28", "Br85": "Ge49 2.28"}, "hirshfeld_charges_e": {"Ge49": 0.31, "Br85": -0.08}, "homo_lumo_gap_eV": {"r²SCAN+rVV10": 3.99, "HSE06-D3(BJ)": 4.89}}]}, "structures": {"about": "Positions in Å of the reacting groups and the atoms that hold them, with the vacuum along +z. The minima and saddles are r²SCAN+rVV10's. The slab is periodic in its plane, so two bonded atoms may be printed a cell apart.", "the path's start": "Ge34 5.75 8.40 12.73; Ge37 8.52 5.72 12.53; Ge42 6.81 6.64 14.17; Ge49 8.30 7.66 19.87; Ge50 8.88 7.72 14.82; Br73 6.54 8.62 20.96; Br74 7.83 7.96 17.60; Br81 10.24 8.68 20.46; Br83 8.45 5.44 20.33; Br85 4.49 5.49 19.64; H86 3.99 4.60 18.63", "the saddle": "Ge34 5.75 8.42 12.75; Ge37 8.42 5.68 12.60; Ge42 7.01 6.91 14.28; Ge49 8.39 7.89 19.50; Ge50 9.10 7.92 15.06; Br73 6.81 9.20 20.53; Br74 9.29 8.88 17.35; Br81 10.35 8.59 20.53; Br83 8.36 5.66 20.02; Br85 6.29 7.33 17.66; H86 6.60 6.91 16.05", "the path's end": "Ge34 5.69 8.47 12.66; Ge37 8.52 5.66 12.43; Ge42 7.19 7.02 13.92; Ge49 6.23 6.07 21.32; Ge50 8.98 7.92 15.28; Br73 5.14 7.56 22.67; Br74 8.25 8.31 17.43; Br81 8.32 6.84 20.88; Br83 6.37 4.04 22.34; Br85 5.06 5.85 19.37; H86 6.40 6.03 14.76"}, "notes_on_the_results": {"doubts": ["The layer is crowded, with a Br of the reacting atom 3.12 Å from another atom's, and the energies include that strain or its relief.", "At the path's start Ge42–Ge49 parted already. No saddle was located for that, and one may lie higher.", "By the path's start, Ge49–Br82, Ge49–Br84 and Ge50–Br74 parted too. The equation doesn't show that, and the energies include it.", "One of the potential's lowest adsorbed complexes reacted as DFT relaxed it, by this step or another, so there may be a way with no barrier."]}, "run_times": ["search for the lowest product with the learned potential PET-MAD and D3(BJ), 3 runs (82 to 86 atoms): 134 to 249 s each on 16 vCPUs (AMD EPYC, Intel Xeon).", "relaxations with the learned potential PET-MAD and D3(BJ) (84 atoms): 308 s on 8 vCPUs (AMD EPYC).", "search for the step's paths with the learned potential PET-MAD and D3(BJ) (86 atoms): 4,826 s on 16 vCPUs (AMD EPYC).", "starts for a second search with the learned potential PET-MAD and D3(BJ) (86 atoms): 241 s on 8 vCPUs (Intel Xeon).", "searches for saddles and their ends with a learned potential, and not DFT (86 atoms): 197 s on one shared H100.", "single points on a second search's paths with the learned potential PET-MAD and D3(BJ) (86 atoms): 123 s on 4 vCPUs (AMD EPYC).", "first guesses at the step's saddles with the learned potential PET-MAD and D3(BJ) (86 atoms): 224 s on 16 vCPUs (AMD EPYC).", "relaxations with a learned potential, and not DFT (81 atoms): 18 s on one shared H100.", "checks of the proposed structures with the learned potential PET-MAD and D3(BJ) (86 atoms): 32 s on 8 vCPUs (AMD EPYC).", "single points of a molecule or a capped cluster in HSE06-D3(BJ), ωB97M-V, r²SCAN+rVV10, in a triple-zeta basis, in PySCF, 5 runs (29 to 34 atoms): 453 to 1,225 s each on 32 vCPUs (AMD EPYC, Intel Xeon).", "single points of a molecule or a capped cluster in HSE06-D3(BJ), ωB97M-V, r²SCAN+rVV10, in a triple-zeta basis, in PySCF, 2 runs (2 to 5 atoms): 10 to 79 s each on 8 vCPUs (AMD EPYC, Intel Xeon)."]}